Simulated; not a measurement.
{"molecule": "SbEt3", "what": "How triethylantimony ionises, takes up an electron and breaks into ions, in the gas", "formula": "C6H15Sb", "ligands": {"Et": "ethyl"}, "about": "Each species is calculated as one molecule in vacuum, in its lowest form found. Molecules are chosen to fill series, and some have never been made.", "series": ["The ions of MEt3, in the gas", "The ions of SbX3, in the gas", "The ions of SbH₃₋ₙEtₙ, in the gas", "The ions of SbEtₙ, in the gas", "The ions of SbEt₃₋ₙClₙ, in the gas", "Ions by the loss of Et from MEt3, in the gas", "Ions by the loss of X from SbX3, in the gas", "Ions by the loss of Et from SbEtₙ, in the gas"], "method": {"program": "PySCF 2.15.1, with density fitting. Our own code converges most of its orbitals, by direct minimisation, moves the atoms, and does some of its sums in a faster order.", "structures": "Relaxed in ωB97X-D3(BJ) and def2-TZVP (def2-SVP on C and H past 12 atoms), with core potentials beyond Kr, and with diffuse s and p functions for an anion. Differences of its forces gave the harmonic vibrations. Hirshfeld's charges and spins rest on spherical, spin-restricted Hartree–Fock atoms in their ground configurations, with fractional fillings.", "search": "A neutral's shapes, conformers and spins were searched with the learned potential OrbMol-v2, and then with DFT. Each ion was relaxed in its likely spins, first in def2-SVP, from the neutral's structure, from forms that the potential proposed and, with up to 8 atoms, from stretched and bent ones. It's the lowest form that any start reached, even if its bonds changed. Other isomers weren't searched for, and may lie lower.", "energies": "Differences of single points on those structures, with all electrons and scalar relativity (X2C), in x2c-TZVPPall with diffuse s, p and d functions (on H, x2c-TZVPall with a diffuse s). Each electronic state is the lowest found in ωB97X-D3(BJ), and the other methods start from it. Open shells are unrestricted, and so is a singlet where that was found to lower it. The main method is ωB97M-V, whose VV10 term is added after convergence, and B2GP-PLYP is a double hybrid. Each species has the spin that is lowest in ωB97M-V, unless all three other functionals put another lower. PBE0, and r²SCAN more so, tend to spread a hole or an extra electron too widely, which makes such ions too stable. An anion counts only if it holds its electron, in ωB97M-V and at its own structure, since the energy of one that doesn't depends on the basis.", "CCSD(T)": "On BHandHLYP's determinant of the same state, in x2c-QZVPPall with diffuse s to f functions (on H, x2c-TZVPPall with diffuse s and p). The empty orbitals are cut to the natural ones with fillings over about 10⁻⁴, and MP2 adds the rest. The valence is correlated, with the outer core of groups 1 to 12 and the filled d shell of groups 13 and 14. It isn't extrapolated to a complete basis.", "shared_terms": "Every method's value includes the same spin–orbit shift, from two-component X2C with Boettger's screening, in a split-valence basis, with 30% exact and 70% non-collinear Slater exchange, whose spin part is scaled where a transition metal's spin would otherwise change. In tests that scaling itself lowered a state by up to 0.14 eV (2% of an ionisation energy), and which states had it isn't recorded. The shift can also miss much of a degenerate level's lowering, which matters most in small radicals of heavy metals. Adiabatic values and thresholds are for 0 K, with the same unscaled zero-point energies. Vertical ones have none. An affinity is positive where the anion lies below the neutral.", "neutrals_whose_search_was_refined_in_PBE0-D3(BJ)_in_dft": ["SbEt3", "SbEt2", "C2H5"]}, "checks_against_measurements": ["On 58 measured vertical ionisation energies of main-group molecules (all closed-shell, and mostly halides, hydrides and organics), ωB97M-V is off by a mean of 0.14 eV (1.3%), which passes the limit of 3% that was set beforehand, as do its trends. It had no case like this one, so this counts as unchecked.", "On 34 measured adiabatic ionisation energies of main-group molecules (mostly small hydrides, halides and alkyls, and none of Ga, In, Sn or Zn), ωB97M-V is off by a mean of 0.16 eV (1.6%), which passes the limit of 3% that was set beforehand, as do its trends. It had no case like this one, so this counts as unchecked.", "On 16 measured thresholds of dissociative ionisation (of halomethanes, three hydrides and three carbonyls), ωB97M-V is off by a mean of 0.25 eV (2.1%), which passes the limit of 3% that was set beforehand, as do its trends. It had no case like this one, so this counts as unchecked.", "Vertical affinities and the other thresholds have no check of their own."], "check_of_the_search": "120 of these molecules, of up to 25 atoms, were drawn at random and calculated again from other starts, with twice the search. Of 63 main-group ones, 59 kept their ionisation energies and adiabatic affinity within 0.05 eV (about 0.5% of an ionisation energy), and in 1 a value changed by over 0.2 eV or only one search found the ion. Of 57 with a transition metal, 54 kept their ionisation energies and adiabatic affinity within 0.05 eV (about 0.5% of an ionisation energy), and in none a value changed by over 0.2 eV or only one search found the ion.", "check_in_a_second_code": "Psi4 1.11 repeated ωB97M-V's single points for 56 small molecules drawn at random, from its own first guess and with no search for the electronic state. Of 99 adiabatic ionisation energies and affinities, 88 agree within 0.02 eV (about 0.2% of an ionisation energy, or 1% of an affinity), and 9 differ by over 0.1 eV. In 8 of those Psi4's total energies are the higher, as they would be if it stopped in a higher state. The median difference is 0.3 meV. ", "ionisation": {"vertical_ionisation_energy": {"eV": {"ωB97M-V": 8.02, "PBE0-D3(BJ)": 7.91, "r²SCAN-D4": 7.87, "B2GP-PLYP-D3(BJ)": 7.98, "CCSD(T)": 8.06}, "agreement": "They agree on its sign, and span 0.19 eV (2% of ωB97M-V's).", "of_which_eV": {"spin–orbit": -0.02}}, "adiabatic_ionisation_energy": {"eV": {"ωB97M-V": 7.55, "PBE0-D3(BJ)": 7.43, "r²SCAN-D4": 7.44, "B2GP-PLYP-D3(BJ)": 7.51, "CCSD(T)": 7.61}, "agreement": "They agree on its sign, and span 0.18 eV (2% of ωB97M-V's).", "of_which_eV": {"zero-point": 0.01, "spin–orbit": -0.01}}, "the_ion's_relaxation_from_the_neutral's_structure_in_ωB97M-V_eV": -0.48, "the_orbital_that_is_emptied_in_ωB97M-V": {"percent_on": {"Sb 5p": 60, "C 2p": 18, "Sb 5s": 13, "H 1s": 6}, "rms_radius_Å": 1.9, "without_that_electron_it_is_a": "doublet"}}, "attachment": {"notes": ["At the neutral's structure, SbEt3⁻ isn't bound in these calculations, so no vertical affinity is given.", "No form of SbEt3⁻ was found that holds its electron and lies less than 1 eV above SbEt3, in ωB97X-D3(BJ) and without zero-point energy."]}, "breaking": {"a_threshold_is": "The least energy that an electron has to bring, for two parts at rest in their lowest forms. An ion can appear later than that, since no barrier or rate of breaking is calculated, and attachment happens only at the molecule's resonances, which aren't calculated either. A negative threshold means that the step gives out energy. To break a bond into neutrals or an ion pair, an electron usually has to excite the molecule first, which can take several eV more than the energy given. Only the breaks that are listed were calculated, and another, such as one within a ligand or the loss of H2 or HX, may need less.", "breaks": [{"parts": [{"species": "SbEt2", "name": "diethylantimony", "spins": {"SbEt2": "doublet", "SbEt2⁺": "singlet", "SbEt2⁻": "singlet"}, "in_ωB97M-V_eV": {"adiabatic ionisation energy": 7.23, "adiabatic electron affinity": 0.98}}, {"species": "C2H5", "name": "ethyl radical", "spins": {"C2H5": "doublet", "C2H5⁺": "singlet", "C2H5⁻": "singlet"}, "in_ωB97M-V_eV": {"adiabatic ionisation energy": 7.99, "adiabatic electron affinity": -0.24}}], "thresholds": [{"bond dissociation energy at 0 K": "SbEt3 → SbEt2 + C2H5", "eV": {"ωB97M-V": 2.37, "PBE0-D3(BJ)": 2.29, "r²SCAN-D4": 2.12, "B2GP-PLYP-D3(BJ)": 2.33, "CCSD(T)": 2.38}, "agreement": "They agree on its sign, and span 0.26 eV (11% of ωB97M-V's).", "of_which_eV": {"zero-point": -0.18, "spin–orbit": -0.01}}, {"dissociative ionisation": "e⁻ + SbEt3 → SbEt2⁺ + C2H5 + 2 e⁻", "eV": {"ωB97M-V": 9.6, "PBE0-D3(BJ)": 9.51, "r²SCAN-D4": 9.4, "B2GP-PLYP-D3(BJ)": 9.58, "CCSD(T)": 9.67}, "agreement": "They agree on its sign, and span 0.27 eV (3% of ωB97M-V's).", "of_which_eV": {"zero-point": -0.2, "spin–orbit": -0.02}, "dissociation_energy_of_SbEt3⁺_into_these_in_ωB97M-V_eV": 2.05}, {"dissociative ionisation": "e⁻ + SbEt3 → SbEt2 + C2H5⁺ + 2 e⁻", "eV": {"ωB97M-V": 10.36, "PBE0-D3(BJ)": 10.46, "r²SCAN-D4": 10.41, "B2GP-PLYP-D3(BJ)": 10.41, "CCSD(T)": 10.47}, "agreement": "They agree on its sign, and span 0.11 eV (1% of ωB97M-V's).", "of_which_eV": {"zero-point": -0.15, "spin–orbit": -0.01}, "dissociation_energy_of_SbEt3⁺_into_these_in_ωB97M-V_eV": 2.81}, {"dissociative attachment": "e⁻ + SbEt3 → SbEt2⁻ + C2H5", "eV": {"ωB97M-V": 1.39, "PBE0-D3(BJ)": 1.37, "r²SCAN-D4": 1.2, "B2GP-PLYP-D3(BJ)": 1.39, "CCSD(T)": 1.34}, "agreement": "They agree on its sign, and span 0.19 eV (14% of ωB97M-V's).", "of_which_eV": {"zero-point": -0.23, "spin–orbit": -0.01}}, {"dissociative attachment": "e⁻ + SbEt3 → SbEt2 + C2H5⁻", "eV": {"ωB97M-V": 2.61, "PBE0-D3(BJ)": 2.68, "r²SCAN-D4": 2.56, "B2GP-PLYP-D3(BJ)": 2.67, "CCSD(T)": 2.6}, "agreement": "They agree on its sign, and span 0.12 eV (5% of ωB97M-V's).", "of_which_eV": {"zero-point": -0.22, "spin–orbit": -0.01}}, {"ion pair": "e⁻ + SbEt3 → SbEt2⁻ + C2H5⁺ + e⁻", "eV": {"ωB97M-V": 9.38, "PBE0-D3(BJ)": 9.54, "r²SCAN-D4": 9.49, "B2GP-PLYP-D3(BJ)": 9.47, "CCSD(T)": 9.43}, "agreement": "They agree on its sign, and span 0.16 eV (2% of ωB97M-V's).", "of_which_eV": {"zero-point": -0.19, "spin–orbit": -0.01}}]}], "notes": ["In ωB97M-V the lowest dissociative ionisation here is e⁻ + SbEt3 → SbEt2⁺ + C2H5 + 2 e⁻, at 9.60 eV. It's the lowest in the other methods too.", "In ωB97M-V the lowest dissociative attachment here is e⁻ + SbEt3 → SbEt2⁻ + C2H5, at 1.39 eV. It's the lowest in the other methods too."]}, "structures": [{"species": "SbEt3", "spin": "singlet", "in_ωB97X-D3(BJ)": {"parts": [{"part": "Sb", "count": 1, "Hirshfeld_charge_e": 0.24}, {"part": "Et", "count": 3, "distances_Å": {"Sb–C": 2.153}, "Hirshfeld_charge_e": -0.08}], "angles_degrees": {"C–Sb–C": [96]}, "zero_point_energy_eV": 5.367, "atoms_Å": "Sb 0.000 0.000 0.000; C -0.925 1.362 2.674; C 0.159 0.455 2.099; H -1.928 0.921 2.558; H -0.940 2.344 2.175; H -0.771 1.545 3.751; H 0.180 -0.514 2.623; H 1.159 0.896 2.244; C -2.351 -1.775 0.876; C -2.082 -0.531 0.030; H -2.075 -1.612 1.931; H -3.416 -2.063 0.857; H -1.769 -2.641 0.517; H -2.389 -0.696 -1.015; H -2.656 0.333 0.399; C 0.904 2.912 -0.385; C -0.308 2.022 -0.657; H 1.812 2.516 -0.869; H 0.752 3.939 -0.759; H 1.115 2.985 0.695; H -1.210 2.416 -0.163; H -0.529 1.982 -1.736"}}, {"species": "SbEt3⁺", "spin": "doublet", "⟨S²⟩_in_ωB97M-V": 0.75, "starts_relaxed": {"by the learned potential": 28, "by DFT": 3}, "in_ωB97X-D3(BJ)": {"parts": [{"part": "Sb", "count": 1, "Hirshfeld_charge_e": 0.62, "Hirshfeld_spin": 0.69}, {"part": "Et", "count": 3, "distances_Å": {"Sb–C": 2.118}, "Hirshfeld_charge_e": 0.13, "Hirshfeld_spin": 0.11}], "angles_degrees": {"C–Sb–C": [108, 109]}, "zero_point_energy_eV": 5.372, "atoms_Å": "Sb 0.000 0.000 0.000; C 0.032 1.105 2.778; C 0.849 0.121 1.936; H -1.014 0.783 2.895; H 0.037 2.121 2.352; H 0.468 1.173 3.787; H 0.849 -0.896 2.355; H 1.895 0.435 1.814; C -2.140 -1.863 1.125; C -2.008 -0.641 0.219; H -1.745 -1.673 2.135; H -3.202 -2.130 1.233; H -1.620 -2.739 0.709; H -2.399 -0.821 -0.793; H -2.529 0.244 0.622; C 1.394 2.623 -0.702; C 0.032 1.947 -0.836; H 2.177 2.079 -1.253; H 1.345 3.641 -1.117; H 1.709 2.712 0.349; H -0.763 2.485 -0.292; H -0.292 1.851 -1.883"}}], "run_times": ["ωB97X-D3(BJ) relaxations of a neutral species, with its vibrations, and its single points in four functionals and with spin–orbit coupling, and its ions at that structure, its Hartree–Fock orbitals and its dipole in small fields, in PySCF, 2 runs (15 to 22 atoms): 438 to 724 s each on 8 vCPUs (AMD EPYC).", "CCSD(T) in a quadruple-zeta basis, in PySCF, 3 runs (22 atoms): 738 to 5,126 s each on 16 vCPUs (AMD EPYC).", "search over the ions' shapes, conformers and spins, with the learned potential OrbMol-v2, 3 runs (7 to 22 atoms): 40 to 130 s each on 4 vCPUs (AMD EPYC).", "ωB97X-D3(BJ) relaxations of a cation, with its vibrations, and its single points in four functionals and with spin–orbit coupling, in PySCF, 2 runs (15 to 22 atoms): 422 to 1,219 s each on 8 vCPUs (AMD EPYC).", "ωB97X-D3(BJ) relaxations of an anion, in PySCF (22 atoms): 393 s on 8 vCPUs (AMD EPYC).", "CCSD(T) in a quadruple-zeta basis, in PySCF, 6 runs (15 atoms): 142 to 1,392 s each on 8 vCPUs (AMD EPYC).", "ωB97X-D3(BJ) relaxations of an anion, with its vibrations, and its single points in four functionals and with spin–orbit coupling, in PySCF (15 atoms): 428 s on 8 vCPUs (AMD EPYC).", "ωB97X-D3(BJ) relaxations of a neutral species, with its vibrations, and its single points in four functionals and with spin–orbit coupling, and its ions at that structure, its Hartree–Fock orbitals and its dipole in small fields, in PySCF (7 atoms): 108 s on 4 vCPUs (AMD EPYC).", "CCSD(T) in a quadruple-zeta basis, in PySCF, 3 runs (7 atoms): 15 to 39 s each on 4 vCPUs (AMD EPYC).", "ωB97X-D3(BJ) relaxations of a cation, with its vibrations, and its single points in four functionals and with spin–orbit coupling, in PySCF (7 atoms): 83 s on 4 vCPUs (AMD EPYC).", "ωB97X-D3(BJ) relaxations of an anion, with its vibrations, and its single points in four functionals and with spin–orbit coupling, in PySCF (7 atoms): 101 s on 4 vCPUs (Intel Xeon)."]}